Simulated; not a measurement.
{"formula": "Li2Nb2OsIrGa2", "space_group": "P-4m2", "property": "optical response and colour of a metal", "method": {"name": "r²SCAN", "program": "dft", "known_error": "In our tests on 21 metals, its reflectance near 633 nm missed the measured one by 4 percentage points in the median, but by 19 to 28 in copper, TiN and AuAl₂, and in an earlier test by 38 in VN."}, "notes": ["The spectrum is that of independent particles, without local fields or spin–orbit coupling. The free electrons' damping isn't calculated, but taken as 0.1 eV. The transitions between bands are smeared by 0.1 eV, and their lifetimes, which would smooth peaks and dips, are left out.", "A reflectance is a flat surface's at normal incidence, and the colour is that of its mirror reflection in daylight. They and ε are means over polarisations. The film is free-standing and has that mean ε, and the sunlight is AM1.5G. The sphere is far smaller than the wavelength, and a value for a range is a mean over photon energy.", "The lowest plasmon is taken as the first energy at which ε₁ rises through zero with an ε₂ under 2, or under 5 if that zero is sharp. The strongest peak of energy loss can lie far higher."], "structure": {"cell": {"a": 4.342, "c": 6.124}, "sites": [["Li", "1a", 0, 0, 0], ["Li", "1c", 0.5, 0.5, 0.5], ["Nb", "2g", 0, 0.5, 0.2491], ["Os", "1b", 0.5, 0.5, 0], ["Ir", "1d", 0, 0, 0.5], ["Ga", "2g", 0, 0.5, 0.7544]], "relaxed_in": "r²SCAN", "starting_structure": "a calculated one from the Open Quantum Materials Database"}, "values": {"unscreened_plasma_energy_of_free_electrons_eV": 3.68, "least_unscreened_plasma_energy_over_polarisations_eV": 3.61, "polarisation_of_plasmon_and_onset": "none, as they are those of the mean ε", "lowest_plasmon_eV": 0.89, "interband_onset_eV": null, "width_of_clear_window_above_plasmon_eV": 0.0, "reflectance_percent": {"450 nm": 51, "550 nm": 50, "633 nm": 50, "650 nm": 51}, "permittivity_at_633_nm": {"ε1": 14, "ε2": 21}, "interband_ε2": {"0.5 eV": 12, "0.75 eV": 3.8, "1 eV": 1.5, "1.25 eV": 1.9, "1.5 eV": 6.1, "2 eV": 20, "3 eV": 17, "5 eV": 21}, "colour_CIELAB": {"L*": 76, "a*": 0, "b*": -1, "C*": 1}, "sunlight_absorbed_by_an_opaque_piece_percent": 52, "daylight_through_a_10_nm_film_percent": 19, "width_of_hyperbolic_range_eV": 0.0, "absorption_of_a_small_sphere_in_water_um2_per_um3": {"400 to 700 nm": 9.4, "700 to 1350 nm": 1.9}, "mean_interband_ε2_from_800_to_2500_nm": 3.8}, "ground_state": {"method": "r²SCAN", "program": "dft", "energy_above_hull_meV_per_atom": 0, "magnetic_order": "none"}, "notes_on_the_results": {"notes": ["The free electrons' plasma energy is 3.68 eV (3.7 across c and 3.6 along c). With the transitions between bands, the lowest plasmon lies at 0.89 eV, where the mean ε₁ rises through zero and ε₂, with the free electrons' part, is 3.9. With such a loss a zero counts only if its width is under a fifth of its energy, and this one's width is 0.13 eV, which depends on the assumed damping.", "Up to 8 eV, the mean ε₂ of the transitions between bands has local peaks of 25 at 1.8 eV and 21 at 4.9 eV. It is already over 1 at 0.3 eV, the lowest energy that is looked at, so no onset is given. It is over 1 at the plasmon, so no clear window, in which it would stay under 1, opens there.", "Between 0.5 and 5 eV, a small sphere of it in water absorbs with its most prominent peak at 0.84 eV, where its cross-section for each volume is 19 μm² per μm³ and ε is −2.9 + 4.6i. By 5 eV that cross-section has risen further, to 25. The sphere's plasmon needs ε₁ near −3.5 and a small ε₂.", "From 4.90 eV to 4.98 eV, ε₁ is negative for one polarisation and positive for another. But to count as hyperbolic it has to be larger in size than ε₂ in both, and no such range is 0.05 eV wide. Within that stretch it comes nearest at 4.94 eV, where ε is 1.4 + 21i across c and −1.3 + 20i along c."]}, "run_times": {"this_property": ["r²SCAN single point with independent-particle optics (8 atoms, 490 k-points, 245-point k-mesh for the optics, 102 bands, k·p interpolation between the k-points): 71 s on 4 vCPUs (Intel Xeon)."]}}